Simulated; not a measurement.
{"formula": "Ag2ZnF5", "space_group": "Cc", "property": "surface energy and band edges", "of": {"face": "(0 0 1)", "terminations": ["F, with Zn at 0.79 Å beneath it as cut", "Ag, with F at 0.14 Å beneath it as cut"]}, "method": {"name": "r²SCAN on a slab, with HSE06 for the band edges that are marked so", "program": "dft", "known_error": "We haven't tested such a face's values against measurement."}, "notes": ["The slab was started in the crystal's magnetic order, and no other was tried at the face.", "The surface stress is rough: in our test on one face of a metal, it went from 0.8 to 1.9 N/m with the mesh and the thickness.", "The moments are sizes, for each element's outermost atoms, however deep those lie. Each is within a sphere whose radius is about 0.4 of its atom's shortest bond, so a change in that bond at the face changes the value by that alone.", "The cut breaks 9.2 Ag–F (2.21 to 2.51 Å) and 3.1 Zn–F (2.00 Å) bonds per nm², for the two new faces together.", "The slab's two sides differ, so its energy and stress are their means, and any pair of numbers is in the order of the terminations.", "The slab's atoms weren't shaken in DFT, so any distortion that orders the orbitals at the face may have been missed. In our tests with a U on six faces whose ions have a choice of orbitals, shaking lowered two surface energies, by 12 and 23%.", "The slab is bare and stoichiometric. A learned potential (PET-OMat) chose its cut and starting positions, from which r²SCAN relaxed it, with its middle held. A reconstruction may have been missed.", "The remaining notes are on the crystal's structure and ground state.", "r²SCAN can choose the wrong magnetic order, or give one to a crystal that really has none."], "caution": "Some of these results are doubtful; see the notes after them.", "structure": {"cell": {"a": 11.862, "b": 5.494, "c": 7.433, "beta": 116.28}, "sites": [["Ag", "4a", 0, 0.0047, 0], ["Ag", "4a", 0.18, 0.4784, 0.8236], ["Zn", "4a", 0.3155, 0.0116, 0.1145], ["F", "4a", 0.1269, 0.1952, 0.4358], ["F", "4a", 0.1946, 0.2744, 0.0996], ["F", "4a", 0.2946, 0.131, 0.845], ["F", "4a", 0.3782, 0.3048, 0.5863], ["F", "4a", 0.4706, 0.2189, 0.2335]], "relaxed_in": "r²SCAN", "starting_structure": "a calculated one from the Alexandria database", "slab": {"atoms": 48, "thickness_A": 20.0, "surface_cell": {"a": 5.49, "b": 6.54, "gamma": 114.9}}}, "values": {"mean_surface_energy_J_per_m2": 0.4, "ionisation_energy_eV": null, "electron_affinity_eV": null, "mean_tensile_surface_stress_averaged_over_directions_N_per_m": 0.0, "outer_atoms_move_out_from_slab_middle_A": [{"F": -0.57}, {"Ag": -0.34}], "moment_within_spheres_of_topmost_atoms_μB": [{"Ag": 0.51}, {"Ag": 0.24}], "their_moment_within_spheres_in_the_crystal_μB": [{"Ag": 0.32}, {"Ag": 0.28}]}, "ground_state": {"method": "r²SCAN", "program": "dft", "energy_above_hull_meV_per_atom": 39, "magnetic_order": "ferromagnetic", "kind_of_order_is_decided_in_this_method": false}, "notes_on_the_results": {"notes": ["Once relaxed, the slab seems to have an electric field inside, which tilts its levels from one face to the other. So its levels are unreliable, and aren't given as values.", "The slab has no gap. That may be because its faces have states of their own or charge passes between them, but also because its d or f electrons have filled other orbitals than in the crystal, so all its values are doubtful.", "The surface stress isn't converged with thickness: a thinner slab gives 0.4 N/m.", "Another cut of this face gives 0.41 J/m², as the mean of its two sides.", "The remaining notes are on the crystal's structure and ground state.", "The magnetic order is undecided, since the lowest states are too close to rank with confidence.", "Without a U, the gap in r²SCAN of a compound with moments on an open d shell can be several times too narrow."]}, "run_times": {"this_property": ["The learned potential PET-OMat, first guess at the structure, which DFT may not use (16 atoms): 12 s on 4 vCPUs (AMD EPYC).", "The learned potential PET-OMat, screening and relaxations of candidate slabs, 3 runs (at most 96 atoms): from 73 s (1 face) to 12 min (15 faces) on 16 vCPUs, summing to 14 min.", "r²SCAN single point, 38 runs (spin-polarised): from 24 s (32 atoms, 12 k-points, cell with vacuum) to 14 min (96 atoms, 40 k-points, cell with vacuum) on 16 vCPUs (AMD EPYC), summing to 2.5 h.", "r²SCAN relaxation in a fixed cell, 18 runs (spin-polarised, cell with vacuum): from 41 s (32 atoms, 15 k-points, 6 steps) to 22 min (96 atoms, 21 k-points, 13 steps) on 16 vCPUs (AMD EPYC), summing to 86 min.", "HSE06 single point with band energies, 2 runs (16 atoms, 36 k-points, bands at 6 k-points, spin-polarised): 64 to 78 s each on 16 vCPUs (AMD EPYC).", "PBEsol+U single point, 2 runs (16 atoms, 12 k-points, spin-polarised): 14 to 15 s each on 4 vCPUs (AMD EPYC).", "PBEsol+U search for the lowest filling of the orbitals (16 atoms, 12 k-points, spin-polarised, light settings): 18 s on 4 vCPUs (AMD EPYC).", "HSE06 single point with band energies (16 atoms, 36 k-points, bands at 16 k-points, spin-polarised): 1.8 min on 16 vCPUs (AMD EPYC).", "r²SCAN single point with band energies (16 atoms, 36 k-points, bands at 1 k-point, spin-polarised): 23 s on 4 vCPUs (AMD EPYC).", "r²SCAN single point with band energies, 3 runs (spin-polarised): from 14 s (16 atoms, 100 k-points, bands at 1 k-point) to 14 min (96 atoms, 40 k-points, bands at 17 k-points, cell with vacuum) on 16 vCPUs (AMD EPYC), summing to 20 min.", "HSE06 single point, 4 runs (spin-polarised, cell with vacuum): from 3.4 min (32 atoms, 12 k-points) to 21 min (64 atoms, 8 k-points) on 16 vCPUs (AMD EPYC), summing to 33 min.", "Together these used 82 vCPU-hours.", "These runs were for 6 cuts of its faces together."]}}